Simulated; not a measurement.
{"material": "amorphous Sc₀.₆Si₀.₄O₁.₀₃N₀.₄₄ on SiGe₃", "family": "amorphous insulators on silicon, germanium and other cubic channels", "design": {"channel": "SiGe3", "host": "Sc", "guest": "Si", "share": 0.4, "nitrogen": 0.3}, "what": "one periodic stack of amorphous Sc₀.₆Si₀.₄O₁.₀₃N₀.₄₄ and SiGe₃(001), with two interfaces", "formula": "Sc33Ge64N29O66Si46", "method": "A stack is periodic, with two abrupt interfaces on SiGe₃(001), and has no native oxide, interlayer, hydrogen or fixed charge. The insulator has just enough extra anions to take the electrons of the faces' cut bonds. The channel is an unstrained, ordered cell of eight atoms, and not a random alloy. The insulator was melted and quenched between the faces by the learned potential PET-MAD, with every mass set to 25 u, under restraints that keep the channel whole, its back bonds free of anions, the anions apart and the film unpolarised. Then r²SCAN relaxed it for up to about eight steps at one k-point, with the channel's inner planes held, and lined up the two sides by the potentials at their atoms. The insulator's edges are medians over 6 cells of the glass alone, which PET-MAD quenched and r²SCAN relaxed. They are from PBE0 with 1/ε∞ of exact exchange, in one snapshot of PET-MAD's zero-point and 300 K vibrations. The channel's edges are HSE06's at r²SCAN's lattice, with the valence edge raised as spin–orbit coupling raises r²SCAN's. The code is our DFT code, but for the channel's lattice and spin–orbit shift and the glass's ε∞, which are VASP's.", "check_against_measurements": {"summary": "This method failed its check, against internal photoemission from one group on 12 channels and photoemission from seven groups on silicon. Between channels, a change in the insulator's conduction edge over the channel's valence edge was 0.68 eV off (root mean square), where 0.5 was allowed and predicting no change gives 0.70. A change of insulator was 0.69 eV off for electrons, against 0.64, and 0.87 for holes, against 0.92. Without silica, both were about twice as far off as predicting no change. Against internal photoemission, the conduction edges of insulators other than silica lay 0.5 eV too low on silicon, on average, and 0.5 eV too high on germanium. Barriers for holes were 0.7 eV too high on average, and Al₂O₃'s and HfO₂'s on silicon 0.9 to 2.3 eV too high. Nine of the alloy channels weren't compared, SiGe among them. The channel's gap, which the barrier for electrons subtracts, is unchecked, as are the density, the permittivity and the bonds.", "properties": {}}, "caveats": ["The potential feels no long-range field, and it sets where the ions near the interface end up, and so the interface's dipole. Melting eight pairs again in r²SCAN moved their mean barriers by up to 0.7 eV, and the standard errors leave that out.", "A stack has a gap if r²SCAN gives it over 0.3 eV at its one k-point. The others are averaged in, and the mean is unsound if they are the majority.", "By our own rule, a cell is partly crystallised if its cations' strongest Bragg peak is over half a perfect crystal's. Glassy ones have 0.15 to 0.4 of it, and some lie between.", "The hybrid's gaps of these glasses can miss those of real films by about 2 eV either way. Silica's is 9.9 eV against a measured 8.9 (Afanas'ev and Stesmans, 2000)."], "this_stack": {"electron_barrier_ev": 2.91, "hole_barrier_ev": 1.561, "r2scan_gap_at_one_k_point_ev": 0.305}, "mean_of_all_stacks": {"electron_barrier_ev": 2.571, "hole_barrier_ev": 1.9, "percent_with_a_gap": 70.0}, "partly_crystallised": false, "strongest_bragg_peak_of_the_cations": 0.227, "mean_atom_of_the_channel_faces": {"bonds_to_insulator_anions": 1.812, "bonds_to_insulator_cations": 0.062, "bonds_along_the_face": 0.125, "share_with_under_four_bonds": 0.062}, "largest_force_left_ev_angstrom": 0.198, "quench_ps": 13.8, "structure_from_learned_potential": {"lattice_angstrom": [[11.229, 0.0, 0.0], [0.0, 11.229, 0.0], [0.0, 0.0, 31.901]], "sites_fractional": [["Ge", 0.9532, 0.9431, 0.4399], ["Ge", 0.266, 0.2699, 0.4362], ["Ge", 0.0211, 0.5079, 0.4395], ["Ge", 0.2245, 0.7334, 0.4493], ["Ge", 0.509, 0.0088, 0.4394], ["Ge", 0.7274, 0.2006, 0.4473], ["Ge", 0.4959, 0.4704, 0.4339], ["Ge", 0.7876, 0.7666, 0.4349], ["Ge", 0.3726, 0.1215, 0.3945], ["Ge", 0.3722, 0.6272, 0.3999], ["Ge", 0.8691, 0.1084, 0.3973], ["Ge", 0.8841, 0.6188, 0.3922], ["Si", 0.1309, 0.3784, 0.3927], ["Si", 0.1222, 0.8674, 0.3984], ["Si", 0.639, 0.3567, 0.3957], ["Si", 0.6297, 0.8746, 0.3956], ["Si", 0.2451, 0.9942, 0.3542], ["Si", 0.2521, 0.5043, 0.3523], ["Si", 0.7464, 0.9957, 0.3512], ["Si", 0.7493, 0.4939, 0.353], ["Ge", 0.9978, 0.247, 0.3547], ["Ge", 0.0054, 0.7507, 0.3508], ["Ge", 0.5014, 0.2485, 0.352], ["Ge", 0.5001, 0.7501, 0.3543], ["Ge", 0.1264, 0.1236, 0.308], ["Ge", 0.3736, 0.3764, 0.308], ["Ge", 0.1264, 0.6236, 0.308], ["Ge", 0.3736, 0.8764, 0.308], ["Ge", 0.6264, 0.1236, 0.308], ["Ge", 0.8736, 0.3764, 0.308], ["Ge", 0.6264, 0.6236, 0.308], ["Ge", 0.8736, 0.8764, 0.308], ["Ge", 0.0014, 0.9986, 0.263], ["Ge", 0.2486, 0.2514, 0.263], ["Ge", 0.0014, 0.4986, 0.263], ["Ge", 0.2486, 0.7514, 0.263], ["Ge", 0.5014, 0.9986, 0.263], ["Ge", 0.7486, 0.2514, 0.263], ["Ge", 0.5014, 0.4986, 0.263], ["Ge", 0.7486, 0.7514, 0.263], ["Ge", 0.3736, 0.1236, 0.219], ["Ge", 0.3736, 0.6236, 0.219], ["Ge", 0.8736, 0.1236, 0.219], ["Ge", 0.8736, 0.6236, 0.219], ["Si", 0.1264, 0.3764, 0.219], ["Si", 0.1264, 0.8764, 0.219], ["Si", 0.6264, 0.3764, 0.219], ["Si", 0.6264, 0.8764, 0.219], ["Si", 0.2486, 0.9986, 0.176], ["Si", 0.2486, 0.4986, 0.176], ["Si", 0.7486, 0.9986, 0.176], ["Si", 0.7486, 0.4986, 0.176], ["Ge", 0.0014, 0.2514, 0.176], ["Ge", 0.0014, 0.7514, 0.176], ["Ge", 0.5014, 0.2514, 0.176], ["Ge", 0.5014, 0.7514, 0.176], ["Ge", 0.1264, 0.1236, 0.132], ["Ge", 0.3736, 0.3764, 0.132], ["Ge", 0.1264, 0.6236, 0.132], ["Ge", 0.3736, 0.8764, 0.132], ["Ge", 0.6264, 0.1236, 0.132], ["Ge", 0.8736, 0.3764, 0.132], ["Ge", 0.6264, 0.6236, 0.132], ["Ge", 0.8736, 0.8764, 0.132], ["Ge", 0.0083, 0.9999, 0.085], ["Ge", 0.2508, 0.2484, 0.085], ["Ge", 0.0055, 0.4996, 0.0863], ["Ge", 0.25, 0.7523, 0.0835], ["Ge", 0.4986, 0.0035, 0.0882], ["Ge", 0.7456, 0.2537, 0.0854], ["Ge", 0.5001, 0.5027, 0.085], ["Ge", 0.7556, 0.742, 0.0874], ["Ge", 0.3891, 0.1329, 0.04], ["Ge", 0.371, 0.6205, 0.0378], ["Ge", 0.8765, 0.1269, 0.0431], ["Ge", 0.8839, 0.6222, 0.0403], ["Si", 0.1341, 0.3825, 0.042], ["Si", 0.144, 0.8912, 0.0374], ["Si", 0.6263, 0.3832, 0.0406], ["Si", 0.6265, 0.8737, 0.0507], ["Si", 0.3012, 0.9921, 0.9918], ["Si", 0.2686, 0.4759, 0.9916], ["Si", 0.769, 0.969, 0.0107], ["Si", 0.7729, 0.482, 0.9976], ["Ge", 0.9854, 0.2773, 0.0009], ["Ge", 0.997, 0.775, 0.9984], ["Ge", 0.4971, 0.2708, 0.9891], ["Ge", 0.4955, 0.7737, 0.0016], ["O", 0.0446, 0.2676, 0.5533], ["O", 0.8395, 0.5615, 0.7128], ["O", 0.416, 0.5804, 0.6917], ["N", 0.4412, 0.9081, 0.476], ["Sc", 0.4551, 0.6823, 0.5694], ["Sc", 0.8049, 0.111, 0.7731], ["Sc", 0.9244, 0.1805, 0.61], ["O", 0.3894, 0.113, 0.5957], ["O", 0.0568, 0.2641, 0.6439], ["Si", 0.2445, 0.5144, 0.8173], ["O", 0.2276, 0.2247, 0.8874], ["Sc", 0.45, 0.0172, 0.8283], ["O", 0.0282, 0.3624, 0.7234], ["Sc", 0.7622, 0.4658, 0.7628], ["N", 0.7404, 0.2893, 0.7766], ["Si", 0.7247, 0.5625, 0.6813], ["O", 0.2819, 0.0648, 0.9482], ["N", 0.9286, 0.0148, 0.9117], ["O", 0.2063, 0.8836, 0.5993], ["Si", 0.9571, 0.8625, 0.909], ["O", 0.912, 0.7369, 0.7882], ["O", 0.2075, 0.5328, 0.9507], ["Sc", 0.6521, 0.4215, 0.5972], ["Si", 0.4997, 0.2412, 0.6766], ["O", 0.017, 0.6362, 0.6526], ["O", 0.5057, 0.5382, 0.6031], ["O", 0.8682, 0.8727, 0.9968], ["Si", 0.1155, 0.3335, 0.6838], ["N", 0.4486, 0.1593, 0.8833], ["O", 0.8527, 0.0604, 0.6456], ["N", 0.3856, 0.3667, 0.4557], ["O", 0.4402, 0.3255, 0.713], ["O", 0.6185, 0.0143, 0.5647], ["O", 0.562, 0.7456, 0.9521], ["N", 0.2475, 0.6376, 0.6062], ["Sc", 0.3485, 0.1631, 0.7389], ["O", 0.7279, 0.4969, 0.5407], ["O", 0.7508, 0.653, 0.4734], ["N", 0.9678, 0.8447, 0.7095], ["Si", 0.3103, 0.1066, 0.8997], ["O", 0.5019, 0.2866, 0.549], ["Sc", 0.0803, 0.008, 0.7285], ["Si", 0.5954, 0.0264, 0.7104], ["Sc", 0.3337, 0.2798, 0.8379], ["N", 0.1718, 0.4716, 0.6694], ["O", 0.1737, 0.2053, 0.473], ["Sc", 0.5809, 0.8882, 0.5193], ["O", 0.7327, 0.9984, 0.7287], ["Si", 0.4186, 0.255, 0.5908], ["Sc", 0.1931, 0.6003, 0.5346], ["O", 0.5145, 0.9125, 0.8722], ["Sc", 0.1998, 0.8515, 0.8388], ["N", 0.2782, 0.3176, 0.5961], ["O", 0.6845, 0.6999, 0.674], ["O", 0.2717, 0.7651, 0.8919], ["Sc", 0.4845, 0.4776, 0.7471], ["Sc", 0.5214, 0.7649, 0.68], ["Sc", 0.496, 0.9731, 0.6085], ["O", 0.271, 0.9993, 0.8678], ["Sc", 0.0197, 0.3061, 0.7866], ["Si", 0.776, 0.9968, 0.9224], ["O", 0.9787, 0.4743, 0.8837], ["N", 0.8554, 0.0181, 0.824], ["O", 0.1243, 0.0274, 0.6574], ["O", 0.3703, 0.3776, 0.9835], ["O", 0.4127, 0.7987, 0.6291], ["Sc", 0.4505, 0.7827, 0.8998], ["O", 0.3991, 0.793, 0.7264], ["O", 0.9542, 0.4499, 0.4832], ["Si", 0.6016, 0.1732, 0.8723], ["Sc", 0.1485, 0.6484, 0.9063], ["N", 0.6204, 0.0905, 0.4715], ["N", 0.7309, 0.1123, 0.8933], ["O", 0.9909, 0.8503, 0.6287], ["O", 0.7909, 0.6474, 0.8553], ["N", 0.0983, 0.6558, 0.7445], ["Si", 0.3704, 0.9179, 0.7502], ["O", 0.6671, 0.7938, 0.8085], ["O", 0.7044, 0.0028, 0.9663], ["O", 0.7289, 0.5445, 0.9553], ["O", 0.56, 0.5103, 0.4855], ["N", 0.6408, 0.3253, 0.8604], ["O", 0.2172, 0.415, 0.5232], ["O", 0.8666, 0.3775, 0.9867], ["Si", 0.0854, 0.9542, 0.6148], ["Si", 0.1259, 0.5557, 0.6262], ["Sc", 0.0696, 0.3167, 0.8973], ["O", 0.3983, 0.1346, 0.6731], ["Si", 0.0464, 0.7758, 0.6699], ["O", 0.2531, 0.0163, 0.522], ["N", 0.6221, 0.545, 0.7979], ["Sc", 0.3987, 0.4171, 0.5163], ["O", 0.3224, 0.5452, 0.7737], ["Si", 0.8782, 0.1034, 0.8665], ["O", 0.6129, 0.1685, 0.6949], ["Si", 0.6193, 0.2716, 0.8067], ["N", 0.1964, 0.7785, 0.6751], ["O", 0.4229, 0.8716, 0.5541], ["N", 0.5064, 0.3143, 0.6305], ["N", 0.9168, 0.4533, 0.7991], ["N", 0.6007, 0.1267, 0.8198], ["Sc", 0.6592, 0.1757, 0.5353], ["O", 0.6339, 0.4868, 0.7116], ["O", 0.0943, 0.8853, 0.7789], ["O", 0.7512, 0.4907, 0.639], ["N", 0.0219, 0.764, 0.9422], ["O", 0.2103, 0.2349, 0.7007], ["Sc", 0.8738, 0.3724, 0.5296], ["O", 0.3876, 0.8794, 0.9794], ["Sc", 0.2708, 0.6577, 0.7221], ["O", 0.4901, 0.3431, 0.796], ["O", 0.7933, 0.8479, 0.9066], ["N", 0.5652, 0.6468, 0.8733], ["Sc", 0.8367, 0.3838, 0.854], ["O", 0.3672, 0.5848, 0.5291], ["Si", 0.151, 0.3645, 0.5661], ["O", 0.0454, 0.2515, 0.952], ["N", 0.7819, 0.2535, 0.4964], ["N", 0.484, 0.017, 0.7466], ["Sc", 0.8254, 0.8442, 0.8288], ["O", 0.9905, 0.0003, 0.4885], ["O", 0.9848, 0.1373, 0.7558], ["Sc", 0.3785, 0.4765, 0.6417], ["O", 0.3416, 0.8798, 0.7987], ["O", 0.3222, 0.1515, 0.7986], ["Sc", 0.9743, 0.6001, 0.8305], ["N", 0.5929, 0.9338, 0.6671], ["O", 0.2593, 0.9994, 0.7319], ["Sc", 0.7982, 0.9226, 0.674], ["N", 0.6041, 0.7144, 0.5358], ["O", 0.0075, 0.817, 0.8638], ["O", 0.3477, 0.4651, 0.8512], ["Sc", 0.1048, 0.1046, 0.5174], ["N", 0.9463, 0.2369, 0.8557], ["N", 0.2396, 0.7776, 0.503], ["Si", 0.2649, 0.7757, 0.6285], ["Si", 0.6559, 0.6642, 0.8291], ["Sc", 0.5276, 0.4752, 0.8496], ["O", 0.1797, 0.3782, 0.8097], ["Si", 0.6633, 0.5984, 0.5101], ["Sc", 0.6997, 0.675, 0.9166], ["N", 0.1567, 0.6205, 0.8383], ["O", 0.1258, 0.6088, 0.465], ["Si", 0.0176, 0.7777, 0.7565], ["N", 0.0782, 0.4901, 0.582], ["Si", 0.3289, 0.8992, 0.5127], ["Sc", 0.2402, 0.1572, 0.6419], ["O", 0.7778, 0.271, 0.5808], ["O", 0.0383, 0.0501, 0.5814], ["Sc", 0.0124, 0.538, 0.7114]]}, "structure_after_r2scan": {"lattice_angstrom": [[11.229, 0.0, 0.0], [0.0, 11.229, 0.0], [0.0, 0.0, 31.901]], "sites_fractional": [["Ge", 0.946, 0.9419, 0.4411], ["Ge", 0.2596, 0.2723, 0.4386], ["Ge", 0.0134, 0.5106, 0.4397], ["Ge", 0.2175, 0.7387, 0.449], ["Ge", 0.5032, 0.0115, 0.4396], ["Ge", 0.7225, 0.2027, 0.4488], ["Ge", 0.4871, 0.4655, 0.4382], ["Ge", 0.7796, 0.7676, 0.4358], ["Ge", 0.3678, 0.1252, 0.3953], ["Ge", 0.3695, 0.6268, 0.4009], ["Ge", 0.8681, 0.1117, 0.3974], ["Ge", 0.8771, 0.6213, 0.3927], ["Si", 0.1268, 0.3807, 0.3939], ["Si", 0.1175, 0.8723, 0.3974], ["Si", 0.6339, 0.3595, 0.3965], ["Si", 0.6241, 0.8768, 0.3962], ["Si", 0.2447, 0.9959, 0.3539], ["Si", 0.2505, 0.5034, 0.3531], ["Si", 0.7457, 0.996, 0.352], ["Si", 0.7471, 0.4935, 0.3532], ["Ge", 0.998, 0.2479, 0.3547], ["Ge", 0.0032, 0.7498, 0.3511], ["Ge", 0.4996, 0.2487, 0.3527], ["Ge", 0.4988, 0.749, 0.3546], ["Ge", 0.1264, 0.1236, 0.308], ["Ge", 0.3736, 0.3764, 0.308], ["Ge", 0.1264, 0.6236, 0.308], ["Ge", 0.3736, 0.8764, 0.308], ["Ge", 0.6264, 0.1236, 0.308], ["Ge", 0.8736, 0.3764, 0.308], ["Ge", 0.6264, 0.6236, 0.308], ["Ge", 0.8736, 0.8764, 0.308], ["Ge", 0.0014, 0.9986, 0.263], ["Ge", 0.2486, 0.2514, 0.263], ["Ge", 0.0014, 0.4986, 0.263], ["Ge", 0.2486, 0.7514, 0.263], ["Ge", 0.5014, 0.9986, 0.263], ["Ge", 0.7486, 0.2514, 0.263], ["Ge", 0.5014, 0.4986, 0.263], ["Ge", 0.7486, 0.7514, 0.263], ["Ge", 0.3736, 0.1236, 0.219], ["Ge", 0.3736, 0.6236, 0.219], ["Ge", 0.8736, 0.1236, 0.219], ["Ge", 0.8736, 0.6236, 0.219], ["Si", 0.1264, 0.3764, 0.219], ["Si", 0.1264, 0.8764, 0.219], ["Si", 0.6264, 0.3764, 0.219], ["Si", 0.6264, 0.8764, 0.219], ["Si", 0.2486, 0.9986, 0.176], ["Si", 0.2486, 0.4986, 0.176], ["Si", 0.7486, 0.9986, 0.176], ["Si", 0.7486, 0.4986, 0.176], ["Ge", 0.0014, 0.2514, 0.176], ["Ge", 0.0014, 0.7514, 0.176], ["Ge", 0.5014, 0.2514, 0.176], ["Ge", 0.5014, 0.7514, 0.176], ["Ge", 0.1264, 0.1236, 0.132], ["Ge", 0.3736, 0.3764, 0.132], ["Ge", 0.1264, 0.6236, 0.132], ["Ge", 0.3736, 0.8764, 0.132], ["Ge", 0.6264, 0.1236, 0.132], ["Ge", 0.8736, 0.3764, 0.132], ["Ge", 0.6264, 0.6236, 0.132], ["Ge", 0.8736, 0.8764, 0.132], ["Ge", 0.0047, 0.0021, 0.0852], ["Ge", 0.2447, 0.2538, 0.0859], ["Ge", 0.0028, 0.5014, 0.0867], ["Ge", 0.2473, 0.755, 0.0844], ["Ge", 0.4972, 0.0043, 0.0887], ["Ge", 0.7463, 0.2529, 0.0869], ["Ge", 0.4939, 0.5071, 0.0862], ["Ge", 0.752, 0.7449, 0.0877], ["Ge", 0.3691, 0.1207, 0.0412], ["Ge", 0.3683, 0.6263, 0.0382], ["Ge", 0.8731, 0.1289, 0.0428], ["Ge", 0.8805, 0.6255, 0.0408], ["Si", 0.1279, 0.3834, 0.0414], ["Si", 0.1359, 0.8883, 0.0374], ["Si", 0.6329, 0.3923, 0.0441], ["Si", 0.6229, 0.8757, 0.0501], ["Si", 0.2837, 0.9851, 0.9906], ["Si", 0.262, 0.484, 0.9943], ["Si", 0.7652, 0.9721, 0.0112], ["Si", 0.7729, 0.4865, 0.9985], ["Ge", 0.9813, 0.2769, 0.0005], ["Ge", 0.99, 0.7756, 0.9978], ["Ge", 0.4709, 0.2916, 0.0116], ["Ge", 0.4917, 0.7771, 0.0017], ["O", 0.0335, 0.2668, 0.5511], ["O", 0.8193, 0.5548, 0.711], ["O", 0.397, 0.5748, 0.6887], ["N", 0.4322, 0.9124, 0.476], ["Sc", 0.4354, 0.6841, 0.5671], ["Sc", 0.783, 0.108, 0.7728], ["Sc", 0.9079, 0.1776, 0.6098], ["O", 0.3734, 0.114, 0.5951], ["O", 0.0437, 0.2602, 0.642], ["Si", 0.2256, 0.512, 0.8171], ["O", 0.2069, 0.2189, 0.8864], ["Sc", 0.4299, 0.0113, 0.8271], ["O", 0.0135, 0.3578, 0.7212], ["Sc", 0.743, 0.4647, 0.7626], ["N", 0.723, 0.2896, 0.7801], ["Si", 0.7015, 0.5573, 0.6811], ["O", 0.2623, 0.0593, 0.948], ["N", 0.9109, 0.0102, 0.9096], ["O", 0.1916, 0.8848, 0.5988], ["Si", 0.9399, 0.8579, 0.9083], ["O", 0.8939, 0.7255, 0.787], ["O", 0.2037, 0.5395, 0.953], ["Sc", 0.6317, 0.416, 0.5945], ["Si", 0.4806, 0.2372, 0.677], ["O", 0.9967, 0.6334, 0.6504], ["O", 0.4763, 0.524, 0.5932], ["O", 0.8657, 0.8773, 0.9984], ["Si", 0.1011, 0.3318, 0.6816], ["N", 0.4281, 0.1536, 0.884], ["O", 0.837, 0.0577, 0.645], ["N", 0.3797, 0.3634, 0.4607], ["O", 0.425, 0.3151, 0.7158], ["O", 0.6033, 0.017, 0.5649], ["O", 0.5521, 0.746, 0.9521], ["N", 0.2257, 0.6367, 0.6033], ["Sc", 0.3297, 0.1569, 0.7381], ["O", 0.7202, 0.501, 0.5416], ["O", 0.741, 0.6573, 0.4748], ["N", 0.9487, 0.8382, 0.7087], ["Si", 0.2895, 0.101, 0.8985], ["O", 0.4962, 0.2872, 0.551], ["Sc", 0.0596, 0.0013, 0.7287], ["Si", 0.5764, 0.021, 0.7094], ["Sc", 0.3112, 0.2771, 0.837], ["N", 0.1538, 0.4704, 0.6667], ["O", 0.1576, 0.2052, 0.4716], ["Sc", 0.5699, 0.8903, 0.5199], ["O", 0.714, 0.9944, 0.7277], ["Si", 0.4045, 0.2547, 0.5907], ["Sc", 0.1722, 0.605, 0.5319], ["O", 0.4936, 0.9093, 0.8722], ["Sc", 0.1804, 0.8442, 0.8374], ["N", 0.2662, 0.3226, 0.5921], ["O", 0.6624, 0.6942, 0.6736], ["O", 0.2578, 0.7639, 0.8918], ["Sc", 0.4644, 0.4707, 0.7477], ["Sc", 0.5004, 0.7599, 0.6793], ["Sc", 0.4787, 0.9721, 0.608], ["O", 0.2485, 0.9943, 0.867], ["Sc", 0.0017, 0.3017, 0.7841], ["Si", 0.7603, 0.9923, 0.922], ["O", 0.9531, 0.4613, 0.8818], ["N", 0.8349, 0.0095, 0.822], ["O", 0.1073, 0.0244, 0.6577], ["O", 0.3692, 0.385, 0.9845], ["O", 0.3947, 0.7923, 0.6276], ["Sc", 0.4363, 0.7787, 0.8997], ["O", 0.377, 0.7867, 0.7253], ["O", 0.9465, 0.4591, 0.4846], ["Si", 0.5805, 0.1659, 0.8719], ["Sc", 0.1388, 0.6482, 0.9062], ["N", 0.6136, 0.0947, 0.471], ["N", 0.7103, 0.1025, 0.8919], ["O", 0.9744, 0.8493, 0.6275], ["O", 0.7735, 0.6448, 0.8557], ["N", 0.0799, 0.6487, 0.7424], ["Si", 0.3504, 0.9118, 0.7492], ["O", 0.6476, 0.7874, 0.8092], ["O", 0.6975, 0.0051, 0.9675], ["O", 0.7193, 0.5444, 0.9572], ["O", 0.5506, 0.512, 0.4882], ["N", 0.6196, 0.3181, 0.8617], ["O", 0.2015, 0.422, 0.5212], ["O", 0.8606, 0.3772, 0.9889], ["Si", 0.0697, 0.9529, 0.6148], ["Si", 0.1049, 0.5545, 0.6237], ["Sc", 0.0449, 0.3079, 0.8941], ["O", 0.3802, 0.1291, 0.6724], ["Si", 0.0273, 0.7718, 0.6686], ["O", 0.245, 0.0249, 0.522], ["N", 0.6048, 0.538, 0.7995], ["Sc", 0.3836, 0.4258, 0.5224], ["O", 0.3038, 0.5414, 0.7735], ["Si", 0.8572, 0.0944, 0.8642], ["O", 0.5944, 0.1632, 0.6944], ["Si", 0.5977, 0.2684, 0.8077], ["N", 0.1775, 0.7733, 0.6733], ["O", 0.4093, 0.8739, 0.5534], ["N", 0.4848, 0.315, 0.632], ["N", 0.9005, 0.4491, 0.797], ["N", 0.5785, 0.123, 0.819], ["Sc", 0.6495, 0.1774, 0.5364], ["O", 0.6125, 0.4848, 0.7129], ["O", 0.0738, 0.8766, 0.7784], ["O", 0.7213, 0.4846, 0.6387], ["N", 0.0101, 0.7629, 0.9417], ["O", 0.1979, 0.2355, 0.6982], ["Sc", 0.8666, 0.3789, 0.5308], ["O", 0.3785, 0.8792, 0.9809], ["Sc", 0.2505, 0.6503, 0.7198], ["O", 0.4692, 0.3416, 0.7981], ["O", 0.7783, 0.8412, 0.9096], ["N", 0.5488, 0.6407, 0.8745], ["Sc", 0.811, 0.3712, 0.8497], ["O", 0.3462, 0.5951, 0.5243], ["Si", 0.1361, 0.3667, 0.5635], ["O", 0.0321, 0.2487, 0.9508], ["N", 0.7765, 0.2556, 0.4975], ["N", 0.465, 0.0094, 0.7458], ["Sc", 0.8092, 0.8352, 0.8269], ["O", 0.977, 0.9955, 0.4905], ["O", 0.9638, 0.1329, 0.7549], ["Sc", 0.3571, 0.4746, 0.6383], ["O", 0.3222, 0.8749, 0.7979], ["O", 0.3039, 0.1479, 0.7981], ["Sc", 0.9551, 0.5902, 0.8316], ["N", 0.5749, 0.9296, 0.6657], ["O", 0.239, 0.9942, 0.7318], ["Sc", 0.7803, 0.919, 0.6731], ["N", 0.5909, 0.717, 0.537], ["O", 0.9871, 0.8104, 0.863], ["O", 0.3268, 0.4631, 0.8518], ["Sc", 0.0925, 0.1057, 0.5173], ["N", 0.9239, 0.2281, 0.8532], ["N", 0.2238, 0.7884, 0.502], ["Si", 0.2464, 0.7727, 0.6269], ["Si", 0.6374, 0.658, 0.83], ["Sc", 0.5072, 0.4696, 0.8511], ["O", 0.1598, 0.376, 0.8098], ["Si", 0.6537, 0.6018, 0.5116], ["Sc", 0.6874, 0.671, 0.9164], ["N", 0.139, 0.6189, 0.8386], ["O", 0.117, 0.6154, 0.4633], ["Si", 0.9984, 0.7688, 0.7554], ["N", 0.0558, 0.4871, 0.5799], ["Si", 0.3177, 0.9063, 0.5119], ["Sc", 0.2226, 0.1525, 0.6407], ["O", 0.7623, 0.2701, 0.5806], ["O", 0.0256, 0.051, 0.5816], ["Sc", 0.9917, 0.5328, 0.7092]]}, "definitions": "The barrier for holes is the channel's valence edge less the insulator's, and that for electrons is the insulator's conduction edge less the channel's. By our own rule, the glass's valence edge passes over one filled level for every 20 anions, which in oxides usually puts it 0.2 to 0.7 eV under the highest, and with nitrogen can put it further. Its conduction edge passes over up to as many empty levels that are spread over fewer than ten atoms.", "run_times": ["r²SCAN and HSE06 on the channel's crystal in our DFT code (8 atoms): 227 s on 16 vCPUs (AMD EPYC).", "melt, quench and vibrations of the glass with PET-MAD, 6 runs (112 atoms): 1,580 to 2,376 s each on 4 vCPUs (AMD EPYC, Intel Xeon).", "r²SCAN relaxation of the glass in our DFT code, 6 runs (112 atoms): 109 to 357 s each on 16 vCPUs (AMD EPYC, Intel Xeon).", "levels of the glass in our DFT code, once with HSE06 and twice with dielectric-dependent PBE0, 6 runs (112 atoms): 243 to 431 s each on 16 vCPUs (AMD EPYC, Intel Xeon).", "melt and quench of the insulator on the channel with PET-MAD, 10 runs (238 atoms): 592 to 5,732 s each on 16 vCPUs (AMD EPYC, Intel Xeon).", "r²SCAN relaxation of the stack in our DFT code, 10 runs (238 atoms): 177 to 465 s each on 16 vCPUs (AMD EPYC, Intel Xeon)."]}